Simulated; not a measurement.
{"film": "amorphous In–Ga–Zn oxide (In:Ga:Zn = 1:4:1)", "defect": "an oxygen vacancy", "method": "Plane-wave PAW DFT in VASP 6.6.1, with the potentials In_d, Ga_d_GW, Zn, O and H, at 450 eV, in a periodic amorphous cell of about 72 metal atoms, made self-consistent at the one k-point (¼, ¼, ¼). Each run begins with a rough one in PBEsol, which in a charged cell gives a BRMIX warning, as it starts from neutral atoms. Every run is a single point at a structure that r²SCAN relaxed in our DFT code, in a cell that a learned potential had quenched. A defect's structure is a minimum from a search about one site. It needn't be the lowest there, nor its charge the stable one. The cell has one defect for about 100 O, and a uniform background cancels any charge. Its O are matched to the perfect film's by the least movement, which also names any vacant site, and a distance from the defect is from the nearest of that site and its H. r²SCAN and LAK are meta-GGAs, and HSE06 is a screened hybrid. A quadrupole coupling, as NMR sees it, is C_Q = eQV_zz/h, where V_zz is the largest principal value in size of the electric field gradient at the nucleus, with the atoms at rest and no spin. η is that tensor's asymmetry, from 0 to 1, and near 1 the sign of C_Q means little. Q is 2.85783 for ²H, −25.58 for ¹⁷O, 772 for ¹¹⁵In, 107 for ⁷¹Ga and 122 for ⁶⁷Zn, in mb (Pyykkö, Mol. Phys. 116, 1328, 2018), the last good to 8%. The cores are frozen, so their polarisation is left out. The atoms described are any H, any hydroxyl's O, the nearest metal to any H on metal and, where electrons are trapped, the nearby metal or pair of metals whose spheres gain most s electrons in r²SCAN. Beside an H, those must also match the metals that hold the electrons in our DFT code. If that leaves no O or no metal, the most changed one is added, which is that within 4 Å whose 1s level the defect moves most, up or down. In, Ga and Zn count as bonded to O within 2.65, 2.35 and 2.5 Å, and to H within 2.45, 2.2 and 2.25, and H to O within 1.3.", "film's_making": "The film is modelled by 8 cubic, periodic and stoichiometric cells of 174 atoms, with no surface and no hydrogen of their own. A learned potential cooled each from a melt, at 10 K/ps from 1,900 to 700 K, at no pressure. r²SCAN relaxed the cells to zero pressure, though a cube keeps a shear stress of about 1 GPa, and aged them: it put a vacancy (neutral, and +2) or a proton at each O, or a hydride beside each metal atom, relaxed, undid that and relaxed again, and kept any form that was over 0.04 eV lower with no O–O or metal–metal bond. A wider search can still find lower ones. A sputtered or ALD film isn't made so, and its structure may differ.", "known_errors": "Against PySCF's r²SCAN with all electrons in 11 small molecules, the gradients at In, Ga and Zn were on average 10 to 12% too small with the usual potentials, and 2 to 4% with semicore ones, which free the next s and p shells. With either they were about 4% too small at O, and 3% too large at H. In four cells of amorphous InGaZnO₄, semicore potentials raised In's by 10%, Ga's by 9% and Zn's by 4%. No value here is corrected for that. In five defects' cells with the usual potentials, a cutoff of 600 eV or four k-points moved an element's in r²SCAN by under 1% on average. No larger cell was tried, and no second code has repeated a film.", "lab_check": "Against seven measured couplings of Zn, Ga and O in crystalline oxides and hydroxides, r²SCAN's median miss was 20%, which misses our bar of 15%, LAK's 20% and HSE06's 18%. r²SCAN's were 20 to 26% too small at three Ga, 43% at the one Zn, and up to 17% too large at three O. With semicore potentials, which we tried afterwards, its median miss was 18%. We found none at In or H, or in a film.", "series": "Quadrupole couplings: oxygen vacancies in amorphous In–Ga–Zn oxide (In:Ga:Zn = 1:4:1)", "cell": {"name": "cell 7, site 89", "atoms_with_no_defect": "In12 Ga48 Zn12 O102", "side_Å": 12.89, "film's_density_g/cm³": 5.53}, "charge": "0", "metals_about_the_vacant_site_in_the_perfect_film": "Ga2", "atoms_within_4_Å_of_the_defect_or_described_below,_by_their_numbers_in_this_cell,_xyz_in_Å": "the vacant site: 0.00 0.00 0.00; Ga 25: -0.15 -1.33 1.01; Ga 30: -0.97 1.06 0.97; O 131: 1.79 -1.07 1.69; Zn 61: 0.52 -1.88 -1.91; O 105: 0.58 1.88 2.04; O 86: 0.44 -2.83 -0.20; O 96: -2.84 0.43 0.31; O 149: -1.95 -2.15 0.54; Ga 57: 1.38 1.33 -2.24; O 135: 0.62 -0.22 -2.90; Zn 70: -2.70 -1.00 -1.14; O 110: -1.46 2.75 0.17; Ga 54: 3.09 -0.27 0.57; O 117: 2.94 -0.12 -1.22; O 146: -2.36 0.57 -2.40; O 75: -0.68 -1.86 2.81; O 103: -1.83 1.01 2.73; O 142: 2.02 2.58 -1.10; O 91: -1.48 -2.35 -2.10; In 2: 1.81 3.05 0.84; O 80: 3.19 1.38 1.50; O 112: -0.14 2.34 -2.99; Ga 31: -1.39 -3.54 -0.62; Ga 33: -1.08 0.88 -3.67; In 7: -3.20 2.10 -0.92; Ga 51: -1.12 -0.36 3.78; In 3: 2.11 0.85 3.24", "nuclei": [{"nucleus": "¹⁷O of atom 86", "is": "the most changed O within 4 Å", "neighbours_(and_how_many_O_each_metal_has)": "Ga at 1.92 Å (4 O), Zn at 1.95 Å (4 O), Ga at 2.00 Å (5 O), Ga at 2.01 Å (4 O)", "from_the_defect_Å": 2.87, "in_the_perfect_film": "Ga at 1.93 Å (5 O), Zn at 1.98 Å (4 O), Ga at 1.98 Å (5 O), Ga at 2.05 Å (5 O)", "moved_from_there_Å": 0.16, "in_the_perfect_film_in_r²SCAN": {"C_Q_MHz": 1.16, "η": 0.96}, "C_Q_MHz": {"r²SCAN": -2.02, "LAK": -1.92, "HSE06": -2.05}, "η": {"r²SCAN": 0.24, "LAK": 0.23, "HSE06": 0.26}}, {"nucleus": "⁷¹Ga of atom 25", "is": "a metal with a share of the trapped electrons", "neighbours": "O at 1.95, 2.01, 2.03 and 2.07 Å; nearest metal Ga at 2.54 Å", "from_the_defect_Å": 1.68, "in_the_perfect_film": "O at 1.88, 1.92, 1.93, 2.01 and 2.02 Å; nearest metal Ga at 2.92 Å", "moved_from_there_Å": 0.29, "s_electrons_gained_in_r²SCAN": 0.1, "in_the_perfect_film_in_r²SCAN": {"C_Q_MHz": 7.9, "η": 0.91}, "C_Q_MHz": {"r²SCAN": -11.4, "LAK": -13.0, "HSE06": -12.3}, "η": {"r²SCAN": 0.39, "LAK": 0.35, "HSE06": 0.35}}, {"nucleus": "⁷¹Ga of atom 30", "is": "a metal with a share of the trapped electrons", "neighbours": "O at 1.93, 1.97, 2.05 and 2.09 Å; nearest metal Ga at 2.54 Å", "from_the_defect_Å": 1.73, "in_the_perfect_film": "O at 1.85, 1.88, 1.95, 2.03 and 2.06 Å; nearest metal Ga at 3.00 Å", "moved_from_there_Å": 0.18, "s_electrons_gained_in_r²SCAN": 0.09, "in_the_perfect_film_in_r²SCAN": {"C_Q_MHz": -15.5, "η": 0.49}, "C_Q_MHz": {"r²SCAN": -18.9, "LAK": -20.5, "HSE06": -20.0}, "η": {"r²SCAN": 0.15, "LAK": 0.14, "HSE06": 0.14}}], "other_atoms_within_4_Å": {"columns": "the atom (and its neighbours), its distance from the defect in Å, C_Q in MHz in the perfect film in r²SCAN, the same here in r²SCAN, LAK and HSE06, and η here in r²SCAN", "rows": ["O 131 (InGa3) 2.68 -3.33 3.67 3.51 3.71 0.84", "Zn 61 (4 O) 2.73 -22.4 -21.0 -21.3 -22.0 0.68", "O 105 (In3Ga) 2.83 2.40 2.23 2.13 2.36 0.18", "O 96 (InGa2Zn) 2.89 -2.70 -2.83 -2.72 -2.94 0.24", "O 149 (Ga3Zn) 2.95 -1.49 1.74 1.61 1.80 0.91", "Ga 57 (4 O, was 5 O) 2.95 -31.9 -29.4 -29.7 -30.7 0.88", "O 135 (Ga3Zn) 2.97 -3.04 -2.79 -2.72 -2.92 0.81", "Zn 70 (5 O) 3.09 -8.8 -9.0 -9.2 -9.1 0.99", "O 110 (InGa2) 3.12 5.38 5.44 5.09 5.66 0.65", "Ga 54 (4 O) 3.16 -24.1 -22.1 -22.1 -23.0 0.31", "O 117 (Ga2, was Ga3) 3.18 5.36 5.43 -5.13 5.60 0.97", "O 146 (In2GaZn) 3.42 -3.28 -3.31 -3.13 -3.43 0.71", "O 75 (Ga3) 3.44 3.93 3.30 3.10 3.41 0.34", "O 103 (InGa3, was InGa2) 3.44 -2.63 2.27 2.18 2.33 0.81", "O 142 (InGaZn) 3.46 5.73 5.87 5.47 6.06 0.40", "O 91 (InGaZn2) 3.49 -1.95 -2.07 -1.90 -2.16 0.72", "In 2 (5 O) 3.64 138 126 125 132 0.38", "O 80 (In2GaZn) 3.79 -2.32 -2.40 -2.40 -2.38 0.62", "O 112 (Ga3) 3.80 5.09 5.02 4.66 5.26 0.81", "Ga 31 (5 O) 3.85 16.7 18.3 18.6 18.9 0.65", "Ga 33 (5 O) 3.92 21.5 18.6 18.9 19.2 0.99", "In 7 (6 O) 3.93 108 105 104 110 0.71", "Ga 51 (4 O) 3.96 9.4 8.6 8.6 8.7 0.71", "In 3 (6 O) 3.96 250 256 254 266 0.66"]}, "run_times": ["r²SCAN ground state, with core levels and field gradients, in VASP, 2 runs (173 to 174 atoms): 756 to 881 s each on 16 vCPUs (AMD EPYC).", "LAK ground state, with core levels and field gradients, in VASP (173 atoms): 813 s on 16 vCPUs (Intel Xeon).", "HSE06 ground state, with core levels and field gradients, in VASP (173 atoms): 3,119 s on 16 vCPUs (AMD EPYC)."]}